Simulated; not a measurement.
{"formula": "AlOF", "space_group": "Pnma", "property": "electric field gradients and quadrupole couplings", "method": {"name": "r²SCAN", "program": "dft", "known_error": "In our tests on 74 crystals, 83 quadrupole couplings of various elements lay typically 10% from the measured ones, and within 25% four times in five, though small ones can be far off."}, "notes": ["The gradients are for atoms at rest. Vzz is the tensor's principal value of largest size. A coupling is the size of eQVzz/h, for the isotope's tabulated quadrupole moment Q (Stone, IAEA, INDC(NDS)-0833, 2021). A site's number counts its element's sites in the structure's order.", "The remaining notes are on the crystal's structure and ground state.", "The gap in r²SCAN is typically 20 to 30% too narrow, by our tests."], "caution": "Some of these results are doubtful; see the notes after them.", "values": {"sites": {"Al1": {"Vzz_1e21_V_per_m2": 3.26, "asymmetry": 0.06, "Vzz_axis": "towards a neighbouring F", "isotope": "27Al", "quadrupole_coupling_size_MHz": 11.6, "highest_NQR_line_MHz": 3.46}, "Al2": {"Vzz_1e21_V_per_m2": 3.91, "asymmetry": 0.62, "Vzz_axis": "towards a neighbouring F", "isotope": "27Al", "quadrupole_coupling_size_MHz": 13.9, "highest_NQR_line_MHz": 3.9}, "O1": {"Vzz_1e21_V_per_m2": -6.02, "asymmetry": 0.31, "isotope": "17O", "quadrupole_coupling_size_MHz": 3.72, "highest_NQR_line_MHz": 1.1}, "O2": {"Vzz_1e21_V_per_m2": -4.27, "asymmetry": 0.4, "isotope": "17O", "quadrupole_coupling_size_MHz": 2.64, "highest_NQR_line_MHz": 0.77}, "F1": {"Vzz_1e21_V_per_m2": -8.0, "asymmetry": 0.95}, "F2": {"Vzz_1e21_V_per_m2": 10.1, "asymmetry": 0.25}}}, "structure": {"cell": {"a": 8.994, "b": 8.518, "c": 4.834}, "sites": [["Al", "4c", 0.0735, 0.25, 0.1205], ["Al", "8d", 0.1329, 0.573, 0.4397], ["O", "4c", 0.2644, 0.25, 0.0423], ["O", "8d", 0.0155, 0.0849, 0.3013], ["F", "4c", 0.4781, 0.25, 0.7034], ["F", "8d", 0.2472, 0.5588, 0.1272]], "relaxed_in": "r²SCAN", "starting_structure": "a calculated one from the Materials Project"}, "ground_state": {"method": "r²SCAN", "program": "dft", "energy_above_hull_meV_per_atom": 35, "magnetic_order": "none"}, "notes_on_the_results": {"notes": ["By Löwdin's projections, Al1's p orbital along the axis of Vzz holds 0.34 electrons, and the two across it 0.37 each on average; Al2's p orbital along the axis of Vzz holds 0.34 electrons, and the two across it 0.40 each on average. These counts move charge from anions to cations, so they compare only between sites with like neighbours, and to about 0.03 electron. In our tests an imbalance of under 0.2 electron followed the gradient poorly.", "Where the asymmetry is near 1, Vzz's sign and axis say little."]}, "run_times": {"this_property": ["r²SCAN single point with electric field gradients (36 atoms, 108 k-points): 8 s on 16 vCPUs (AMD EPYC).", "r²SCAN single point (36 atoms, 108 k-points): 12 s on 16 vCPUs (AMD EPYC).", "Together these used 5.3 vCPU-minutes."]}}